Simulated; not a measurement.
{"formula": "Rb3AgNi2F9", "space_group": "C2/m", "property": "electric field gradients and quadrupole couplings", "method": {"name": "r²SCAN+U (U = 2.4 eV on Ni)", "program": "our DFT code", "known_error": "In our tests on 74 crystals, none a known magnet or with a U, 83 quadrupole couplings lay typically 10% from the measured ones, but small ones can be far off, and in four salts with nearly degenerate d orbitals Fe's Mössbauer splittings were mostly 1.6 to 3 times too large."}, "notes": ["The gradients are for atoms at rest. Vzz is the tensor's principal value of largest size. A coupling is the size of eQVzz/h, for the isotope's tabulated quadrupole moment Q (Stone, IAEA, INDC(NDS)-0833, 2021). A site's number counts its element's sites in the structure's order.", "The gradient at Ni is less sure than the known error says. In our repeats of gradients over 0.3 × 10²¹ V/m² that passed our other checks, our DFT code's and VASP's sizes differed by over a quarter at 17 of 48 sites of Ni and 12 of 44 of Ir, against 4% of all others.", "The gradients are those of the magnetic state, whose order, uneven filling of the orbitals or slight distortion can give a site a gradient or an asymmetry that the structure's symmetry forbids. Where it makes a site's atoms differ, the largest is given. An NQR line leaves out the hyperfine field of that order, which would split it.", "The remaining notes are on the crystal's structure and ground state.", "r²SCAN+U can choose the wrong magnetic order, or give one to a crystal that really has none."], "caution": "The crystal's structure or ground state is in some doubt; see the notes after the results.", "values": {"sites": {"Rb1": {"Vzz_1e21_V_per_m2": 0.74, "asymmetry": 0.21, "Vzz_axis": "at 90° to its shortest bond (to F)", "isotope": "87Rb", "quadrupole_coupling_size_MHz": 2.4, "highest_NQR_line_MHz": 1.21}, "Rb2": {"Vzz_1e21_V_per_m2": 0.9, "asymmetry": 0.1, "Vzz_axis": "at 85° to its shortest bond (to F)", "isotope": "87Rb", "quadrupole_coupling_size_MHz": 2.91, "highest_NQR_line_MHz": 1.46}, "Ag": {"Vzz_1e21_V_per_m2": -19.1, "asymmetry": 0.01}, "Ni": {"Vzz_1e21_V_per_m2": -1.72, "asymmetry": 0.01, "isotope": "61Ni", "quadrupole_coupling_size_MHz": 6.73, "highest_NQR_line_MHz": 3.37}, "F1": {"Vzz_1e21_V_per_m2": 11.3, "asymmetry": 0.01}, "F2": {"Vzz_1e21_V_per_m2": 11.6, "asymmetry": 0.02}, "F3": {"Vzz_1e21_V_per_m2": 9.24, "asymmetry": 0.01}, "F4": {"Vzz_1e21_V_per_m2": 14.6, "asymmetry": 0.01}}}, "structure": {"cell": {"a": 10.329, "b": 5.814, "c": 7.26, "beta": 92.51}, "sites": [["Rb", "2a", 0, 0, 0], ["Rb", "4i", 0.3293, 0, 0.6663], ["Ag", "2c", 0, 0, 0.5], ["Ni", "4i", 0.3367, 0, 0.1552], ["F", "2b", 0, 0.5, 0], ["F", "4e", 0.25, 0.25, 0], ["F", "4i", 0.1894, 0, 0.3143], ["F", "8j", 0.0793, 0.259, 0.6806]], "relaxed_in": "r²SCAN+U (U = 2.4 eV on Ni)", "starting_structure": "a calculated one from the Alexandria database"}, "ground_state": {"method": "r²SCAN+U", "program": "our DFT code", "energy_above_hull_meV_per_atom": 8, "magnetic_order": "antiferromagnetic"}, "notes_on_the_results": {"notes": ["The remaining notes are on the crystal's structure and ground state.", "The crystal's relaxation began in space group P-3m1 with 15 atoms in the primitive cell, and didn't keep that symmetry.", "The pattern of the opposed spins is in doubt, since the order that was lowest in rougher runs seems to lack a change of structure by which the ground state gained.", "Against the structure on which the magnetic orders were first compared, the lowest one's relaxation strains the crystal by up to 3.1% and shifts atoms by up to 0.13 Å.", "The crystal has moments on Ag, which has no U, and in our tests on such compounds the gap in r²SCAN+U was typically a third of HSE06's."]}, "run_times": {"this_property": ["Our DFT code, r²SCAN+U single point with electric field gradients (30 atoms, 288 k-points, spin-polarised): 3.8 min on 16 vCPUs (Intel Xeon)."]}}